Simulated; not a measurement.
{"formula": "Mn3In2Cl8", "space_group": "C2/m", "property": "refractive index and optical absorption", "method": {"name": "r²SCAN+U+rVV10 by independent particles, moved to HSE06's gap, without excitons, local fields, phonons or spin–orbit coupling", "program": "dft", "known_error": "We have no test on magnets, and in our tests on 54 other crystals with direct gaps over 1.2 eV, it missed the refractive index measured below the gap by 3% on average."}, "notes": ["In a magnet one shift for all transitions is crude, and those within an ion's own shell, which colour many such crystals, are missing. Its magnetic order, with its orbitals, has less symmetry than the given structure, and so adds to any difference between polarisations. Domains, or warmth, would average that part out.", "Spin–orbit coupling, which is left out, may change the gap and this spectrum.", "The onsets share the error of HSE06's gap. We have no test on such salts of divalent manganese, and in our tests on ten ionic halides without moments, to which it gave 4 to 6 eV, HSE06 was 1.1 to 2.6 eV narrower than the measured band gap.", "The remaining notes are on the crystal's structure and ground state.", "In our tests on five chlorides and bromides, the gap in r²SCAN with a U was up to 1.5 eV too narrow.", "r²SCAN+U+rVV10 can choose the wrong magnetic order, or give one to a crystal that really has none."], "values": {"refractive_index_at_long_wavelengths": 1.9, "electronic_permittivity": 3.6, "refractive_index_at_589_nm": 1.96, "refractive_index_at_589_nm_by_polarisation": {"along b": 1.94, "at 7° from c": 1.94, "nearly perpendicular to the bc plane": 1.99}, "birefringence_at_long_wavelengths": 0.044, "birefringence_at_589_nm": 0.048, "abbe_number": 21, "onset_of_direct_absorption_at_1_per_μm_eV": 4.29, "onset_above_band_gap_eV": 0.14, "onset_of_direct_absorption_at_10_per_μm_eV": 4.37, "direct_absorption_at_589_nm_per_μm": 0, "efficiency_of_an_ideal_solar_cell_0.5_μm_thick_by_direct_absorption_percent": 0.0}, "structure": {"cell": {"a": 15.397, "b": 7.456, "c": 6.481, "beta": 107.14}, "sites": [["Mn", "2a", 0, 0, 0], ["Mn", "4h", 0, 0.2587, 0.5], ["In", "4i", 0.2745, 0, 0.8404], ["Cl", "4i", 0.0953, 0, 0.3982], ["Cl", "4i", 0.3955, 0, 0.5558], ["Cl", "8j", 0.0935, 0.2376, 0.8908]], "relaxed_in": "r²SCAN+U+rVV10 (U = 1.7 eV on Mn)", "starting_structure": "a calculated one from the Alexandria database"}, "ground_state": {"method": "r²SCAN+U+rVV10", "program": "dft", "energy_above_hull_meV_per_atom": 38, "magnetic_order": "antiferromagnetic"}, "notes_on_the_results": {"notes": ["Every transition is moved up by 0.66 eV, which makes the least direct gap 4.24 eV, as in HSE06. The band gap in HSE06 is 4.15 eV, and without phonons nothing is absorbed between the two.", "The transition across r²SCAN+U+rVV10's least direct gap is forbidden or nearly so: its Kane energy 2|p|²/m is under 0.01 eV. The first transition at that point whose mean Kane energy is 1 eV or more lies 1.01 eV higher.", "The polarisations' onsets lie close together: their spread, from where one reaches 1 per μm to where all do, is 0.05 eV.", "Up to 11 eV, the mean ε₂, smoothed by 0.1 eV, has peaks of 3.5 at 5.6 eV and 3.7 at 6.9 eV."]}, "run_times": {"this_property": ["HSE06 single point with band energies (26 atoms, 12 k-points, bands at 9 k-points, spin-polarised): 53 s on 32 vCPUs (AMD EPYC).", "r²SCAN+U+rVV10 single point with independent-particle optics (26 atoms, 64 k-points, 284 bands, k·p interpolation between the k-points, spin-polarised): 3.0 min on 16 vCPUs (AMD EPYC).", "r²SCAN+U+rVV10 single point with independent-particle optics (26 atoms, 64 k-points, 1 k-point for the optics, 92 empty bands, spin-polarised): 52 s on 16 vCPUs (AMD EPYC).", "Together these used 90 vCPU-minutes."]}}